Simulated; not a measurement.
{"material": "amorphous Ga₀.₇La₀.₃O₁.₂₉N₀.₁₄ on GaN", "family": "amorphous insulators on GaN and silicon carbide", "design": {"channel": "GaN", "host": "Ga", "guest": "La", "share": 0.3, "nitrogen": 0.1}, "what": "one cell of amorphous Ga₀.₇La₀.₃O₁.₂₉N₀.₁₄", "formula": "Ga33La14N7O60", "method": "Quenched from the melt with the learned potential PET-MAD, which also gave the vibrations, and relaxed with its cell in r²SCAN (our DFT code). The gap with vibrations is from one snapshot, so its difference from the gap at rest is noisy. A gap is at Γ. It passes over one filled level for every 20 anions, and up to as many empty ones that are spread over fewer than ten atoms. The optical permittivity is from r²SCAN in VASP.", "check_against_measurements": {"summary": "Barriers for holes were compared with 18 photoemission values from three groups, mostly of simple oxides on GaN. A change of insulator within one group's values was 0.63 eV off, against 1.03 eV for predicting no change, but among the metal oxides alone it was hardly better than predicting no change. Barriers for electrons failed the same check (1.6 eV off, no better than no change), and oxynitrides, the interface's own dipole and the other properties are unchecked.", "properties": {"barrier for holes": {"bar": "missed, with an error in a change of 0.63 eV, where 0.5 was allowed and predicting no change gives 1.03", "least_change_taken_as_resolved": "0.65 eV"}}, "failed": {"barrier for electrons": "an error in a change of 1.63 eV, against a bar of 0.50 and 1.60 for predicting no change"}}, "known_limit": "Against 12 measured cases on GaN and SiC, ten of this method's conduction edges were within about 0.8 eV, as often high as low. MgO's was about 3 eV too low, and that of an oxide of Al and Ti 1.5 eV too high. So a change in the barrier for electrons between insulators was no better than predicting none.", "caveats": ["By our own rule, a cell is partly crystallised if its cations' strongest Bragg peak is over half a perfect crystal's. Glassy ones have 0.15 to 0.4 of it, and some lie between.", "The hybrid's gaps of these glasses can miss those of real films by about 2 eV either way. Silica's is 9.9 eV against a measured 8.9 (Afanas'ev and Stesmans, 2000), and MgO's barriers on GaN are 2.3 eV for holes and 0.1 for electrons, against a measured 1.2 and 2.8 (Supardan and colleagues, 2019)."], "quench_ps": 15.0, "partly_crystallised": false, "density_g_cm3": 5.443, "optical_permittivity_zz": 3.806, "gap_ev": {"r2scan": 2.814, "hse06": 3.767, "dielectric_dependent_pbe0": 4.61, "dielectric_dependent_pbe0_with_vibrations": 4.69}, "cations": {"Ga": {"anions_around": 4.152, "median_bond_angstrom": 1.875}, "La": {"anions_around": 7.214, "median_bond_angstrom": 2.506}}, "largest_force_left_ev_angstrom": 0.042, "structure_from_learned_potential": {"lattice_angstrom": [[11.743, 0.0, 0.0], [0.0, 11.743, 0.0], [0.0, 0.0, 11.743]], "sites_fractional": [["La", 0.3591, 0.3662, 0.2836], ["Ga", 0.4514, 0.1353, 0.1952], ["Ga", 0.2356, 0.1333, 0.3785], ["Ga", 0.0347, 0.9338, 0.1154], ["Ga", 0.4361, 0.0151, 0.7551], ["O", 0.3958, 0.4011, 0.6585], ["O", 0.4769, 0.4363, 0.4305], ["O", 0.6409, 0.4628, 0.63], ["Ga", 0.9463, 0.8218, 0.7759], ["La", 0.5276, 0.6526, 0.0242], ["O", 0.9174, 0.1366, 0.7584], ["O", 0.4819, 0.6474, 0.6114], ["Ga", 0.3924, 0.4451, 0.8224], ["O", 0.0756, 0.5111, 0.8909], ["O", 0.1709, 0.9252, 0.038], ["O", 0.4358, 0.8487, 0.7523], ["O", 0.0419, 0.9383, 0.7385], ["O", 0.1579, 0.3906, 0.3389], ["O", 0.2489, 0.6062, 0.4224], ["Ga", 0.7812, 0.4845, 0.1172], ["O", 0.278, 0.9876, 0.4231], ["Ga", 0.9714, 0.7737, 0.2943], ["Ga", 0.0304, 0.2991, 0.3666], ["Ga", 0.6905, 0.8167, 0.8485], ["O", 0.6869, 0.3557, 0.4116], ["O", 0.4771, 0.9966, 0.1427], ["La", 0.9645, 0.6535, 0.9998], ["O", 0.4723, 0.6865, 0.2025], ["O", 0.5279, 0.2128, 0.3053], ["Ga", 0.7636, 0.2286, 0.9878], ["O", 0.3712, 0.8017, 0.0016], ["Ga", 0.619, 0.4821, 0.3326], ["Ga", 0.985, 0.1109, 0.9036], ["O", 0.8453, 0.802, 0.8953], ["O", 0.8153, 0.5599, 0.5085], ["O", 0.7285, 0.5911, 0.0165], ["N", 0.089, 0.7956, 0.466], ["La", 0.5524, 0.2265, 0.5045], ["O", 0.2984, 0.1657, 0.2384], ["La", 0.2214, 0.491, 0.0133], ["O", 0.7512, 0.2443, 0.6033], ["Ga", 0.1792, 0.8815, 0.3603], ["O", 0.9225, 0.2383, 0.9796], ["Ga", 0.4973, 0.4992, 0.5708], ["Ga", 0.7798, 0.3997, 0.5387], ["N", 0.5195, 0.4635, 0.9235], ["O", 0.8623, 0.8055, 0.645], ["O", 0.2637, 0.7607, 0.6395], ["N", 0.9417, 0.3928, 0.4624], ["Ga", 0.5423, 0.3743, 0.0572], ["Ga", 0.2431, 0.7948, 0.0925], ["O", 0.8875, 0.4106, 0.6987], ["O", 0.2775, 0.5471, 0.215], ["O", 0.4397, 0.2601, 0.0889], ["O", 0.4287, 0.7739, 0.3962], ["O", 0.0681, 0.73, 0.8202], ["Ga", 0.9506, 0.8468, 0.5213], ["La", 0.0939, 0.0982, 0.6402], ["O", 0.2987, 0.3407, 0.8881], ["O", 0.703, 0.3474, 0.0794], ["O", 0.6055, 0.8419, 0.9865], ["O", 0.6587, 0.8588, 0.2593], ["O", 0.1314, 0.3177, 0.6339], ["N", 0.3119, 0.5909, 0.8198], ["O", 0.7714, 0.5028, 0.269], ["La", 0.4214, 0.8952, 0.5396], ["La", 0.7412, 0.0279, 0.6279], ["O", 0.6432, 0.875, 0.5074], ["Ga", 0.8339, 0.2656, 0.7354], ["Ga", 0.8941, 0.5294, 0.3743], ["Ga", 0.1485, 0.5952, 0.7822], ["N", 0.0019, 0.6135, 0.291], ["O", 0.1341, 0.1097, 0.8635], ["O", 0.9321, 0.0053, 0.5171], ["O", 0.2857, 0.0226, 0.6909], ["O", 0.1456, 0.3179, 0.0792], ["O", 0.8505, 0.8125, 0.3983], ["Ga", 0.469, 0.9275, 0.0063], ["Ga", 0.1439, 0.5462, 0.3115], ["Ga", 0.1717, 0.6826, 0.5386], ["La", 0.215, 0.8912, 0.8284], ["O", 0.1051, 0.563, 0.6296], ["O", 0.6803, 0.0845, 0.4317], ["O", 0.1533, 0.6774, 0.0475], ["La", 0.7022, 0.4886, 0.8277], ["N", 0.0523, 0.93, 0.2755], ["O", 0.7138, 0.1182, 0.0811], ["O", 0.2487, 0.7902, 0.2489], ["O", 0.9419, 0.0088, 0.014], ["O", 0.938, 0.2726, 0.2357], ["O", 0.6807, 0.9547, 0.7874], ["Ga", 0.275, 0.3313, 0.5876], ["Ga", 0.385, 0.6973, 0.7235], ["Ga", 0.7302, 0.9337, 0.3795], ["Ga", 0.9924, 0.3218, 0.0969], ["O", 0.617, 0.627, 0.3951], ["O", 0.6552, 0.6775, 0.7913], ["O", 0.5197, 0.0694, 0.6362], ["O", 0.3256, 0.2395, 0.4738], ["N", 0.0814, 0.1549, 0.4144], ["O", 0.725, 0.2805, 0.8472], ["O", 0.9284, 0.4632, 0.0708], ["Ga", 0.3436, 0.6738, 0.3019], ["Ga", 0.0171, 0.4301, 0.6017], ["O", 0.9296, 0.8058, 0.1357], ["O", 0.5345, 0.4587, 0.1946], ["Ga", 0.5637, 0.7502, 0.3152], ["La", 0.7634, 0.929, 0.094], ["Ga", 0.9754, 0.0426, 0.3627], ["La", 0.7398, 0.207, 0.2712], ["La", 0.2667, 0.1818, 0.9913], ["La", 0.6932, 0.6931, 0.5755], ["O", 0.835, 0.0272, 0.2834], ["O", 0.4081, 0.0347, 0.9063]]}, "structure_after_r2scan": {"lattice_angstrom": [[11.629, -0.1, 0.18], [-0.1, 11.912, -0.061], [0.18, -0.061, 11.684]], "sites_fractional": [["La", 0.3594, 0.37, 0.2786], ["Ga", 0.4545, 0.1362, 0.1937], ["Ga", 0.2329, 0.1373, 0.3701], ["Ga", 0.0358, 0.9304, 0.112], ["Ga", 0.509, 0.986, 0.7773], ["O", 0.3918, 0.3973, 0.6592], ["O", 0.4753, 0.4354, 0.4282], ["O", 0.635, 0.4462, 0.629], ["Ga", 0.9468, 0.8296, 0.7789], ["La", 0.5307, 0.6435, 0.0336], ["O", 0.9139, 0.1413, 0.7538], ["O", 0.4886, 0.6373, 0.617], ["Ga", 0.3911, 0.4489, 0.8266], ["O", 0.0628, 0.5213, 0.8765], ["O", 0.1751, 0.9181, 0.035], ["O", 0.4377, 0.8467, 0.7436], ["O", 0.0242, 0.962, 0.7766], ["O", 0.1568, 0.3943, 0.3378], ["O", 0.2483, 0.6078, 0.4212], ["Ga", 0.7929, 0.4774, 0.1167], ["O", 0.2805, 0.9951, 0.4022], ["Ga", 0.9657, 0.7718, 0.2849], ["Ga", 0.0274, 0.3016, 0.3654], ["Ga", 0.6885, 0.8124, 0.8527], ["O", 0.6861, 0.3564, 0.4074], ["O", 0.4801, 0.9958, 0.1492], ["La", 0.9545, 0.6552, 0.9898], ["O", 0.4772, 0.686, 0.2116], ["O", 0.5258, 0.211, 0.3086], ["Ga", 0.7681, 0.2258, 0.9864], ["O", 0.3751, 0.7886, 0.0088], ["Ga", 0.6199, 0.4846, 0.3313], ["Ga", 0.991, 0.0949, 0.8915], ["O", 0.8396, 0.8099, 0.8989], ["O", 0.8087, 0.5601, 0.5124], ["O", 0.7415, 0.5793, 0.0124], ["N", 0.1021, 0.8123, 0.4819], ["La", 0.5485, 0.2288, 0.5085], ["O", 0.2991, 0.1723, 0.2297], ["La", 0.1944, 0.4863, 0.0114], ["O", 0.7531, 0.2438, 0.6023], ["Ga", 0.1793, 0.8828, 0.355], ["O", 0.9276, 0.2302, 0.9741], ["Ga", 0.4966, 0.4936, 0.5709], ["Ga", 0.7771, 0.3982, 0.536], ["N", 0.5218, 0.4634, 0.924], ["O", 0.8655, 0.8093, 0.6484], ["O", 0.2643, 0.753, 0.6481], ["N", 0.9391, 0.3974, 0.4624], ["Ga", 0.5509, 0.3731, 0.0537], ["Ga", 0.2373, 0.7858, 0.0894], ["O", 0.884, 0.4135, 0.7005], ["O", 0.2786, 0.548, 0.208], ["O", 0.453, 0.255, 0.0843], ["O", 0.4237, 0.7803, 0.4068], ["O", 0.0707, 0.742, 0.8165], ["Ga", 0.9512, 0.8457, 0.5172], ["La", 0.0894, 0.1024, 0.631], ["O", 0.2963, 0.3469, 0.8961], ["O", 0.7107, 0.3432, 0.0832], ["O", 0.6046, 0.8362, 0.9919], ["O", 0.6585, 0.859, 0.2642], ["O", 0.1237, 0.3211, 0.6285], ["N", 0.3112, 0.5898, 0.8218], ["O", 0.7742, 0.5099, 0.2675], ["La", 0.3961, 0.9166, 0.546], ["La", 0.7454, 0.0366, 0.6222], ["O", 0.6553, 0.8813, 0.5148], ["Ga", 0.8346, 0.269, 0.7354], ["Ga", 0.8931, 0.5325, 0.3773], ["Ga", 0.1507, 0.6066, 0.7775], ["N", 0.0057, 0.6202, 0.303], ["O", 0.1461, 0.1168, 0.8633], ["O", 0.928, 0.0027, 0.5135], ["O", 0.2515, 0.0087, 0.6598], ["O", 0.1469, 0.3078, 0.0845], ["O", 0.851, 0.8095, 0.3977], ["Ga", 0.4641, 0.9181, 0.019], ["Ga", 0.1449, 0.5477, 0.3094], ["Ga", 0.1725, 0.6876, 0.5381], ["La", 0.2206, 0.9062, 0.8207], ["O", 0.1023, 0.5685, 0.6268], ["O", 0.6798, 0.0883, 0.4358], ["O", 0.139, 0.674, 0.0513], ["La", 0.7021, 0.4874, 0.8192], ["N", 0.0503, 0.9241, 0.2731], ["O", 0.7125, 0.1158, 0.0784], ["O", 0.2483, 0.7873, 0.2466], ["O", 0.9453, 0.0106, 0.0191], ["O", 0.9323, 0.2723, 0.2377], ["O", 0.6636, 0.9513, 0.7924], ["Ga", 0.2706, 0.3344, 0.5849], ["Ga", 0.3885, 0.6943, 0.7243], ["Ga", 0.7317, 0.9352, 0.3807], ["Ga", 0.9916, 0.3104, 0.0953], ["O", 0.6153, 0.6278, 0.3976], ["O", 0.6564, 0.6769, 0.7906], ["O", 0.5219, 0.0689, 0.6451], ["O", 0.3206, 0.2386, 0.473], ["N", 0.0767, 0.1574, 0.4065], ["O", 0.724, 0.2819, 0.8506], ["O", 0.9461, 0.4592, 0.0763], ["Ga", 0.3432, 0.6786, 0.3049], ["Ga", 0.015, 0.4359, 0.6014], ["O", 0.9247, 0.8038, 0.1315], ["O", 0.539, 0.4612, 0.1903], ["Ga", 0.5614, 0.7532, 0.3266], ["La", 0.762, 0.9311, 0.0947], ["Ga", 0.9756, 0.0412, 0.3573], ["La", 0.7367, 0.2042, 0.2699], ["La", 0.2735, 0.1839, 0.9913], ["La", 0.6915, 0.6991, 0.5744], ["O", 0.8345, 0.0256, 0.2818], ["O", 0.4176, 0.0172, 0.9055]]}, "run_times": ["r²SCAN and HSE06 on the channel's crystal in our DFT code (4 atoms): 11 s on 16 vCPUs (Intel Xeon).", "melt, quench and vibrations of the glass with PET-MAD, 6 runs (114 atoms): 2,826 to 3,160 s each on 4 vCPUs (AMD EPYC).", "r²SCAN relaxation of the glass in our DFT code, 6 runs (114 atoms): 248 to 647 s each on 16 vCPUs (AMD EPYC, Intel Xeon).", "levels of the glass in our DFT code, once with HSE06 and twice with dielectric-dependent PBE0, 6 runs (114 atoms): 462 to 918 s each on 16 vCPUs (AMD EPYC, Intel Xeon).", "melt and quench of the insulator on the channel with PET-MAD, 10 runs (298 atoms): 1,394 to 3,611 s each on 16 vCPUs (AMD EPYC).", "r²SCAN relaxation of the stack in our DFT code, 10 runs (388 atoms): 368 to 933 s each on 16 vCPUs (AMD EPYC, Intel Xeon)."]}